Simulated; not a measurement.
{"formula": "Mg3PdAu", "space_group": "Cmcm", "property": "Mössbauer parameters", "of": {"nucleus": "197Au"}, "method": {"name": "r²SCAN", "program": "dft", "known_error": "Those of linear gold(I) were 11 to 38% too small, and those of square-planar gold(III) up to 1.9 mm/s off, most of all where the measured one is near zero."}, "notes": ["Spin–orbit coupling is left out, which can move the gradients at and beside Au. In our tests it moved some heavy elements' by next to nothing, and Bi's in Bi₂Se₃ by over half.", "The line was fitted to shifts from −1.47 to +2.45 mm/s, so one outside that range may be further off."], "values": {"sites": {"Au": {"isomer_shift_mm_per_s": null, "quadrupole_splitting_mm_per_s": -0.5, "Vzz_1e21_V_per_m2": -4.7, "asymmetry": 0.06, "Vzz_axis": "along b"}}}, "structure": {"cell": {"a": 4.7, "b": 15.806, "c": 4.699}, "sites": [["Mg", "4c", 0, 0.0604, 0.25], ["Mg", "4c", 0, 0.2494, 0.25], ["Mg", "4c", 0, 0.4375, 0.25], ["Pd", "4c", 0, 0.8505, 0.25], ["Au", "4c", 0, 0.6523, 0.25]], "relaxed_in": "r²SCAN", "starting_structure": "a calculated one from the Alexandria database"}, "ground_state": {"method": "r²SCAN", "program": "dft", "energy_above_hull_meV_per_atom": 37, "magnetic_order": "none"}, "notes_on_the_results": {"notes": ["The parameters are for atoms at rest. Velocities are for the γ ray of 77.3 keV. The splitting has the sign of eQVzz, for the ground level's tabulated quadrupole moment Q of +547 mb (Stone, IAEA, INDC(NDS)-0833, 2021).", "At Au the isomer shift comes out as +4.31 mm/s.", "At Au, a coarser mesh of k-points changes the quadrupole splitting by 0.03 mm/s.", "By Löwdin's projections in the DFT code, Au's d orbitals hold 9.82 electrons, and dxy + dx²−y² − (dxz + dyz)/2 − dz² is +0.01, with z along the axis of Vzz. These counts move charge from anions to cations, so they compare only between sites with like neighbours, and to about 0.03 electron. A positive imbalance makes Vzz more positive, but uneven p orbitals, which aren't counted, often outweigh it.", "The isomer shift is against a source in Pt, from the density at the nucleus by a straight line that is fitted to the measured shifts of 12 sites. It misses those by nearly a fifth of their range, so the shift isn't given as a value."]}, "run_times": {"this_property": ["r²SCAN single point with electric field gradients (10 atoms, 2,496 k-points): 82 s on 4 vCPUs (Intel Xeon).", "r²SCAN single point with electric field gradients on a coarser k-mesh as a check (10 atoms, 1,080 k-points): 34 s on 4 vCPUs (Intel Xeon).", "r²SCAN single point (10 atoms, 512 k-points): 34 s on 4 vCPUs (AMD EPYC).", "Together these used 10 vCPU-minutes."]}}